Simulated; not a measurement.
{"formula": "Sr3Cu2Sc2O5S2", "space_group": "I4/mmm", "property": "relaxed structure and ground state", "method": {"name": "r²SCAN", "program": "VASP 6.6.1", "in_general": "The crystal is relaxed with density functional theory in VASP, a plane-wave PAW code, using r²SCAN, a meta-GGA functional, with spin. DFT starts from a learned potential's guess (PET-MAD or PET-OMat) where that lies near the starting structure, and from the starting structure too where the guess goes far. A few collinear magnetic orders are tried wherever a moment survives, and the relaxation keeps the starting symmetry unless such an order lowers it. All this is at 0 K, for perfectly ordered crystals, without zero-point energy, spin–orbit coupling, a Hubbard U or long-range dispersion forces. VASP gives the energies, forces and stresses, and our own optimiser moves the atoms and the cell, with the stress corrected for the finite cutoff."}, "structure": {"cell": {"a": 4.066, "c": 25.924}, "sites": [["Sr", "2a", 0, 0, 0], ["Sr", "4e", 0, 0, 0.1446], ["Cu", "4d", 0, 0.5, 0.25], ["Sc", "4e", 0, 0, 0.4237], ["O", "2b", 0, 0, 0.5], ["O", "8g", 0, 0.5, 0.0864], ["S", "4e", 0, 0, 0.3009]], "relaxed_in": "r²SCAN", "starting_structure": "a measured one from the Crystallography Open Database", "before_relaxation": {"space_group": "I4/mmm", "cell": {"a": 4.076, "c": 25.985}, "sites": [["Sr", "2a", 0, 0, 0], ["Sr", "4e", 0, 0, 0.1431], ["Cu", "4d", 0, 0.5, 0.25], ["Sc", "4e", 0, 0, 0.427], ["O", "2b", 0, 0, 0.5], ["O", "8g", 0, 0.5, 0.087], ["S", "4e", 0, 0, 0.305]]}}, "values": {"volume_Å3_per_atom": 15.31, "density_g_per_cm3": 4.83, "formation_energy_eV_per_atom": -2.661, "cohesive_energy_eV_per_atom": 5.6, "band_gap_eV": 2.27, "least_direct_gap_eV": 2.27, "magnetic_order": "none"}, "measured": ["Measured at an unlisted temperature: a = 4.076 Å and c = 25.985 Å (Otzschi et al., Journal of Low Temperature Physics 117, 729, 1999; COD 1521707). The relaxed volume is 0.7% smaller. In the measured cell, the relaxed fractional coordinates put every atom within 0.11 Å of its measured place."], "notes_on_the_results": {"notes": ["Relaxed Sr₃Cu₂Sc₂O₅S₂: space group I4/mmm, 14 atoms in the primitive cell, 15.31 Å³ per atom, 4.83 g/cm³", "Neighbours: Sr1 has 12 O (4 at 2.88 and 8 at 3.03 Å) [SrO₁₂ cuboctahedron]. Sr2 has 4 O at 2.53 Å and 4 S at 3.20 Å. Cu has 4 S at 2.42 Å and 4 Cu at 2.88 Å [CuS₄ tetrahedron, angles 107 to 114°]. Sc has 5 O (1 at 1.98 and 4 at 2.05 Å) and 1 S at 3.18 Å [ScO₅ square pyramid]. O1 has 2 Sc at 1.98 Å (180° apart) and 4 Sr at 2.88 Å. O2 has 2 Sc at 2.05 Å (165° apart) and 4 Sr (2 at 2.53 and 2 at 3.03 Å). S has 4 Cu at 2.42 Å, 1 Sc at 3.18 Å and 4 Sr at 3.20 Å. The shortest Sr–Sc distance is 3.38 Å, Sr–Cu 3.41 Å, Sr–Sr 3.75 Å and Sc–Sc 3.96 Å.", "Formation energy: −2.661 eV per atom, from fcc Sr (space group Fm-3m, ferromagnetic in r²SCAN, unlike the real metal; the moments lower it by about 8 meV per atom), fcc Cu (space group Fm-3m), hcp Sc (space group P6_3/mmc, ferromagnetic in r²SCAN, unlike the real metal; the moments lower it by about 40 meV per atom), O₂ molecules and orthorhombic S₈ (space group Fddd).", "Magnetism: no moments survive from a start with parallel spins.", "Band gap (r²SCAN): 2.27 eV, direct, at Γ."]}, "run_times": {"this_calculation": ["VASP, r²SCAN single point, 2 runs (14 atoms): 2.9 min (25 k-points, spin-polarised, light settings) and 3.9 min (128 k-points) on 4 vCPUs (AMD EPYC).", "The learned potential PET-OMat, finite-difference Hessian to precondition DFT's relaxation (14 atoms): 8 s on 4 vCPUs (Intel Xeon).", "VASP, r²SCAN relaxation (14 atoms, 25 k-points, 2 steps): 4.0 min on 4 vCPUs (AMD EPYC).", "VASP, r²SCAN single point with band energies (14 atoms, 49 k-points, bands at 47 k-points): 7.1 min on 4 vCPUs (AMD EPYC).", "Together these used 72 vCPU-minutes."]}}